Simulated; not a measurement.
{"material": "amorphous SiO₂/largely crystalline HfO₂ with an oxide layer of Ti", "family": "dipole layers between amorphous silica and largely crystalline hafnia", "design": {"dopant": "Ti", "codopant": null, "share": 50}, "added_cations_1e14_per_cm2": {"Ti": 7.26}, "method": "Learned potentials made this structure. NEP89 quenched the two films, and PET-MAD relaxed them, and then, with every mass set to 25 u, melted the middle of the stack at 5000 K, held it at 3200 K for 4.5 ps, cooled it to 1400 K in 9 ps and then to 100 K, and relaxed it. r²SCAN at 500 eV (PAW, Γ point, dipole correction) then relaxed it for up to 12 steps, towards 0.12 eV/Å. Atoms tagged 0 stayed where the potentials put them, and those tagged 2 moved as one body. The undoped stacks' and crystalline oxides' values were calculated beforehand in the DFT code, with the same PAW files. A threshold shift is the vacuum step of a blank, which is the same stack with a layer of HfO₂, less this stack's.", "check_against_measurements": "This method missed its check: for six elements, differences between mean shifts were 0.32 V off, where 0.25 was allowed and predicting no change gives 0.44. That supports a large change's direction, and not its size. The other quantities are unchecked. Measured with Ti alone, in other stacks: about +0.25 V for 1 nm of its oxide (Maeng et al., Applied Physics Letters 96, 082905, 2010).", "limits": "There is no silicon channel, gate metal or fixed charge, and the layer was put at the interface by hand. The potentials have no explicit long-range electrostatics. PET-MAD's energies favour large dipoles more than r²SCAN's do, so it probably exaggerates differences between layers. The slab's free faces can set its gap. The melt's height is fixed by an assumed volume for each oxide, which the added thickness mostly repeats.", "note": "This is one small glass. Its step scatters from glass to glass by 0.6 to 1.2 V, depending on the layer, so only the mean of many is a prediction. A state's shares are as the DFT code divides it among the atoms, and another division would give other shares.", "zero_of_the_shifts": "The blank only adds HfO₂ to HfO₂, which should shift nothing, yet its vacuum step lies 0.26 ± 0.05 V from that of the stack with no layer, for an unknown cause. So the zero of these shifts is unsure by about that much, and those from the blank were mostly more negative than the measured ones. This layer's mean shift is negative from the blank and positive from the stack with no layer, so the calculation doesn't show which way it moves a threshold.", "threshold_shift_of_all_cells_V": {"mean": -0.029, "standard_error": 0.062, "cells": 127, "mean_from_the_stack_with_no_layer": 0.234}, "r2SCAN": {"vacuum_step_hafnia_less_silica_eV": -1.504, "slab_gap_eV": 3.221, "highest_filled_state_shares": {"O": 0.95, "Si": 0.0, "Hf": 0.05, "Ti": 0.0}, "lowest_empty_state_shares": {"O": 0.2, "Si": 0.0, "Hf": 0.07, "Ti": 0.73}, "threshold_shift_V": 0.73, "largest_force_left_eV_per_angstrom": 0.111, "dopants": {"Ti": {"effective_coordination_number": 4.27, "oxygen_bond_angstrom": 1.869, "share_of_its_oxygens_on_Si": 0.32, "share_of_its_oxygens_on_Hf": 0.54}}, "Si_O_Si_bridges": 43, "oxygens_on_one_Si": 10, "O_O_bonds": 0}, "structure_from_the_learned_potentials": {"cell_angstrom": [10.5, 10.5, 29.0], "elements": "O O O O O O Si O O O O Si O Si O O O O O O Si Si O O O Si O O Si Si O O Si O O O Si Si O O O Si O Si O Si O O O O O Si Si Si O O Si Si O Si O Si O Si O O O Si O O O Si O O O Hf O O O Hf Hf Hf O O O Hf Hf O O O O O O O O O O O Hf O O Hf O Hf O Hf O O Hf Hf O O Hf O O Hf Hf Hf O O O O O Hf Hf Hf O O O O O O Hf O O O Hf Hf O O Hf Hf O O O Ti O O O O O O O O O O Ti O O O O Ti Ti Ti Ti O Ti Ti", "tags": "100011010110110101000100011010111101001101001011100110001101101100100010121122221211212212122221111112212112212121122112222121111212211211122212111111111111111111111111", "positions_angstrom": [[3.362, 4.424, 15.695], [0.661, 9.747, 8.23], [6.392, 0.08, 5.965], [7.056, 6.276, 7.855], [8.582, 1.309, 12.298], [6.61, 4.598, 9.842], [3.548, 4.322, 8.477], [1.724, 8.737, 12.904], [1.014, 5.761, 5.607], [2.375, 8.784, 10.252], [8.709, 7.074, 13.572], [2.032, 4.522, 5.906], [7.514, 4.892, 12.522], [6.496, 9.469, 9.987], [0.21, 8.219, 6.112], [8.721, 2.233, 9.594], [8.786, 9.761, 6.955], [3.655, 5.424, 9.636], [6.623, 9.384, 8.379], [3.448, 2.837, 9.124], [7.683, 5.137, 8.786], [7.522, 5.956, 13.77], [4.848, 4.446, 7.508], [6.923, 8.059, 6.03], [3.56, 4.6, 5.254], [10.268, 6.254, 9.62], [4.988, 4.572, 11.816], [0.083, 6.417, 8.019], [0.837, 9.111, 9.765], [8.781, 2.547, 7.979], [6.987, 8.355, 11.054], [2.594, 5.467, 12.025], [3.414, 10.022, 10.429], [4.508, 7.136, 11.522], [0.452, 0.403, 5.852], [1.678, 2.947, 11.321], [10.4, 6.648, 6.408], [6.131, 1.59, 6.532], [0.026, 7.765, 10.096], [9.866, 9.524, 13.411], [1.228, 3.154, 5.457], [1.327, 4.472, 11.825], [7.602, 1.926, 7.092], [0.953, 1.858, 6.418], [8.723, 5.888, 9.769], [5.069, 4.354, 5.901], [0.502, 5.165, 10.589], [4.944, 9.567, 10.501], [6.699, 2.634, 11.37], [2.431, 1.623, 7.028], [10.278, 2.245, 7.472], [2.299, 1.791, 12.302], [7.882, 1.652, 10.878], [3.51, 1.493, 8.22], [5.62, 2.829, 5.581], [5.017, 1.381, 7.686], [8.748, 8.596, 14.118], [6.5, 4.216, 11.429], [8.871, 6.285, 5.922], [3.953, 5.662, 11.217], [0.311, 10.115, 10.935], [7.275, 6.494, 6.263], [9.104, 1.746, 14.98], [0.646, 9.917, 12.528], [2.263, 4.556, 7.518], [8.531, 4.134, 7.848], [7.219, 0.34, 10.294], [10.399, 9.663, 6.785], [6.222, 5.468, 5.508], [3.064, 0.186, 9.029], [7.421, 9.511, 13.877], [7.186, 9.444, 6.844], [9.182, 8.575, 15.698], [3.965, 10.169, 23.733], [3.896, 6.339, 20.11], [9.281, 7.452, 19.508], [9.202, 2.522, 21.732], [7.462, 7.728, 23.688], [7.468, 10.171, 23.736], [5.713, 3.77, 23.316], [5.572, 2.824, 19.629], [7.464, 1.111, 22.211], [0.241, 0.047, 16.693], [7.542, 1.428, 20.099], [3.963, 2.476, 23.683], [0.318, 10.452, 18.709], [3.968, 6.356, 22.21], [9.215, 10.492, 21.922], [3.864, 3.689, 19.21], [3.962, 4.919, 23.741], [9.009, 9.45, 19.2], [2.208, 2.516, 21.731], [0.468, 4.916, 23.746], [9.21, 7.77, 21.73], [5.717, 10.493, 21.919], [3.873, 1.267, 20.075], [5.738, 6.012, 17.734], [7.596, 5.328, 15.264], [4.262, 10.242, 18.753], [7.421, 6.793, 20.033], [9.304, 1.39, 18.228], [5.717, 9.021, 23.308], [5.71, 2.519, 21.728], [2.096, 2.799, 19.617], [7.463, 4.92, 23.746], [9.083, 2.966, 19.552], [0.462, 8.32, 18.177], [0.458, 2.474, 23.686], [9.212, 3.77, 23.32], [5.511, 7.409, 19.459], [5.716, 5.24, 21.926], [6.206, 3.272, 16.805], [7.465, 6.359, 22.216], [1.606, 1.87, 15.412], [3.983, 8.874, 20.138], [2.218, 9.018, 23.309], [0.468, 6.353, 22.213], [7.52, 0.181, 18.466], [0.414, 3.88, 19.441], [2.224, 7.765, 21.724], [7.457, 2.477, 23.689], [3.972, 7.726, 23.682], [9.216, 5.243, 21.934], [2.422, 7.584, 19.445], [3.964, 1.107, 22.208], [10.234, 2.232, 16.464], [0.539, 6.735, 20.131], [6.163, 9.208, 18.722], [7.286, 3.941, 19.318], [0.473, 7.724, 23.68], [5.715, 1.272, 18.369], [2.216, 5.238, 21.923], [9.216, 9.022, 23.314], [6.181, 6.866, 13.613], [9.139, 6.168, 17.934], [0.466, 10.165, 23.739], [7.406, 4.852, 17.192], [3.826, 6.066, 16.801], [0.715, 4.051, 16.157], [2.213, 10.49, 21.92], [0.464, 1.106, 22.213], [2.214, 3.769, 23.316], [2.294, 9.958, 18.417], [5.717, 7.768, 21.724], [4.082, 0.63, 16.596], [0.37, 5.444, 17.286], [2.096, 5.912, 17.98], [1.14, 0.881, 13.002], [3.201, 0.674, 11.54], [0.541, 1.286, 20.182], [6.285, 1.657, 14.404], [4.519, 9.178, 13.443], [3.539, 7.063, 15.12], [0.889, 4.314, 13.393], [9.119, 3.699, 17.461], [0.59, 6.726, 16.018], [2.25, 0.566, 16.476], [3.076, 2.615, 13.463], [7.225, 0.476, 16.512], [2.066, 9.337, 15.573], [1.577, 1.802, 17.913], [5.706, 8.137, 12.432], [7.876, 0.904, 13.953], [0.385, 8.514, 16.307], [5.837, 1.597, 16.192], [3.887, 7.833, 17.925], [2.12, 3.629, 14.679], [3.042, 8.496, 14.167]]}, "structure_after_r2SCAN": {"cell_angstrom": [10.5, 10.5, 29.0], "elements": "O O O O O O Si O O O O Si O Si O O O O O O Si Si O O O Si O O Si Si O O Si O O O Si Si O O O Si O Si O Si O O O O O Si Si Si O O Si Si O Si O Si O Si O O O Si O O O Si O O O Hf O O O Hf Hf Hf O O O Hf Hf O O O O O O O O O O O Hf O O Hf O Hf O Hf O O Hf Hf O O Hf O O Hf Hf Hf O O O O O Hf Hf Hf O O O O O O Hf O O O Hf Hf O O Hf Hf O O O Ti O O O O O O O O O O Ti O O O O Ti Ti Ti Ti O Ti Ti", "tags": "100011010110110101000100011010111101001101001011100110001101101100100010121122221211212212122221111112212112212121122112222121111212211211122212111111111111111111111111", "positions_angstrom": [[3.127, 4.336, 15.628], [0.661, 9.747, 8.23], [6.392, 0.08, 5.965], [7.056, 6.276, 7.855], [8.483, 1.328, 12.29], [6.569, 4.576, 9.781], [3.548, 4.322, 8.477], [1.553, 8.664, 12.749], [1.014, 5.761, 5.607], [2.325, 8.79, 10.229], [8.548, 7.083, 13.399], [2.032, 4.522, 5.906], [7.439, 4.827, 12.423], [6.458, 9.393, 9.978], [0.21, 8.219, 6.112], [8.676, 2.183, 9.578], [8.786, 9.761, 6.955], [3.614, 5.443, 9.619], [6.623, 9.384, 8.379], [3.448, 2.837, 9.124], [7.683, 5.137, 8.786], [7.401, 5.932, 13.622], [4.848, 4.446, 7.508], [6.923, 8.059, 6.03], [3.56, 4.6, 5.254], [10.238, 6.243, 9.593], [4.926, 4.553, 11.764], [0.083, 6.417, 8.019], [0.789, 9.091, 9.744], [8.781, 2.547, 7.979], [6.857, 8.188, 10.976], [2.512, 5.325, 12.008], [3.377, 10.006, 10.42], [4.303, 7.134, 11.547], [0.452, 0.403, 5.852], [1.566, 2.848, 11.212], [10.4, 6.648, 6.408], [6.131, 1.59, 6.532], [-0.001, 7.739, 10.099], [9.749, 9.479, 13.399], [1.228, 3.154, 5.457], [1.229, 4.379, 11.707], [7.602, 1.926, 7.092], [0.953, 1.858, 6.418], [8.697, 5.887, 9.788], [5.069, 4.354, 5.901], [0.497, 5.103, 10.453], [4.909, 9.545, 10.515], [6.58, 2.567, 11.249], [2.431, 1.623, 7.028], [10.278, 2.245, 7.472], [2.19, 1.737, 12.232], [7.819, 1.603, 10.843], [3.51, 1.493, 8.22], [5.62, 2.829, 5.581], [5.017, 1.381, 7.686], [8.497, 8.605, 13.94], [6.417, 4.156, 11.343], [8.871, 6.285, 5.922], [3.859, 5.63, 11.212], [0.17, 10.094, 10.867], [7.275, 6.494, 6.263], [8.714, 1.881, 14.829], [0.491, 9.87, 12.452], [2.263, 4.556, 7.518], [8.531, 4.134, 7.848], [7.227, 0.218, 10.364], [10.399, 9.663, 6.785], [6.222, 5.468, 5.508], [3.064, 0.186, 9.029], [7.194, 9.506, 13.576], [7.186, 9.444, 6.844], [8.776, 8.601, 15.554], [3.584, 10.199, 23.425], [3.536, 6.379, 19.811], [8.91, 7.52, 19.222], [8.821, 2.552, 21.423], [7.08, 7.759, 23.379], [7.086, 10.201, 23.428], [5.332, 3.8, 23.007], [5.239, 2.842, 19.317], [7.083, 1.141, 21.902], [-0.087, 0.096, 16.382], [7.168, 1.419, 19.785], [3.582, 2.506, 23.374], [-0.039, 10.509, 18.389], [3.587, 6.386, 21.901], [8.834, 10.522, 21.614], [3.537, 3.731, 18.89], [3.581, 4.949, 23.433], [8.649, 9.492, 18.85], [1.827, 2.546, 21.422], [0.087, 4.946, 23.437], [8.828, 7.8, 21.422], [5.336, 10.523, 21.61], [3.521, 1.31, 19.766], [5.439, 6.054, 17.51], [7.475, 5.308, 15.108], [3.917, 10.27, 18.447], [7.062, 6.836, 19.744], [8.931, 1.425, 17.894], [5.336, 9.051, 23.0], [5.329, 2.549, 21.419], [1.767, 2.854, 19.319], [7.082, 4.95, 23.437], [8.785, 2.957, 19.288], [0.165, 8.387, 17.898], [0.077, 2.504, 23.378], [8.83, 3.8, 23.012], [5.159, 7.467, 19.183], [5.335, 5.27, 21.617], [5.923, 3.314, 16.562], [7.083, 6.389, 21.907], [1.272, 1.926, 15.183], [3.607, 8.931, 19.842], [1.837, 9.048, 23.0], [0.087, 6.383, 21.905], [7.164, 0.216, 18.112], [0.09, 3.923, 19.226], [1.843, 7.795, 21.415], [7.076, 2.507, 23.38], [3.59, 7.756, 23.373], [8.835, 5.274, 21.625], [2.047, 7.614, 19.158], [3.583, 1.137, 21.9], [9.943, 2.326, 16.221], [0.158, 6.781, 19.83], [5.811, 9.243, 18.406], [6.968, 3.942, 19.069], [0.092, 7.754, 23.372], [5.365, 1.3, 18.039], [1.835, 5.268, 21.615], [8.834, 9.052, 23.005], [6.039, 6.819, 13.518], [8.789, 6.245, 17.665], [0.085, 10.195, 23.43], [7.12, 4.895, 17.008], [3.525, 6.038, 16.636], [0.433, 4.134, 15.93], [1.832, 10.52, 21.611], [0.082, 1.136, 21.904], [1.833, 3.799, 23.007], [1.956, 10.064, 18.077], [5.336, 7.798, 21.415], [3.742, 0.685, 16.28], [0.019, 5.506, 17.042], [1.74, 5.954, 17.733], [1.045, 0.807, 12.92], [3.164, 0.644, 11.54], [0.112, 1.344, 19.874], [5.942, 1.744, 14.114], [4.356, 9.153, 13.415], [3.259, 6.959, 14.929], [0.665, 4.246, 13.226], [8.858, 3.784, 17.265], [0.245, 6.779, 15.746], [1.92, 0.572, 16.208], [2.923, 2.603, 13.389], [6.841, 0.506, 16.139], [1.785, 9.327, 15.36], [1.193, 1.86, 17.642], [5.569, 8.132, 12.382], [7.545, 0.946, 13.841], [0.046, 8.55, 16.02], [5.466, 1.684, 15.889], [3.536, 7.87, 17.652], [1.893, 3.632, 14.535], [2.845, 8.447, 14.026]]}, "run_times": ["melt and quench of 2 cells with the learned potential PET-MAD, 64 runs (168 atoms): 2,288 to 5,323 s each on 4 vCPUs (AMD EPYC, Intel Xeon).", "r²SCAN relaxation, 128 runs (168 atoms): 71 to 881 s each on 16 vCPUs (AMD EPYC, Intel Xeon).", "HSE06 single point, 4 runs (168 atoms): 429 to 846 s each on 16 vCPUs (AMD EPYC, Intel Xeon)."]}